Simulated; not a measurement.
{"material": "amorphous Si₅₂Al₃₆B₁₂ oxide", "nominal_atomic_percent": {"Al": 13.04, "B": 4.35, "O": 63.77, "Si": 18.84}, "how_its_cells_were_made": "The learned potential PET-MAD-S 1.6 cooled 6 melts of about 101 atoms (starting temperature 4300 to 4500 K) at 120 K/ps, with its pressure corrected to DFT's, to 45% of their starting temperature, and then to 300 K in a few ps. VASP, in r²SCAN+rVV10 without spin, then relaxed each glass's atoms and volume at 0 K. Springs kept the hot anions from pairing. So fast a quench leaves more disorder than a real glass has, and the composition may really crystallise or unmix.", "caution": "Some of these results are doubtful; see the notes after them.", "cells": 6, "density": {"method": "The volume that VASP's r²SCAN+rVV10 gave after the learned potential's quench.", "known_error": "It was 4% from the measured density (root mean square) in 45 oxide glasses and dense films.", "g_per_cm3": 2.35}, "thermal_conductivity": {"method": "Calculated by the harmonic theory of Allen and Feldman, in r²SCAN+rVV10 without spin, by our plane-wave PAW DFT code. That relaxed each cell's atoms again at its volume, to 0.003 eV/Å, and found its force constants by perturbation theory, at 500 eV and Γ. They were interpolated to 4×4×4 wavevectors, with the long-ranged forces of the Born charges. A mode's diffusivity sums its couplings to the others by the heat flux, and we gave that sum's delta function a Gaussian's standard deviation of 1.5 to 1.6 meV, which is four spacings of the lower half of the modes. The modes have Bose–Einstein statistics, and the structure is frozen at every temperature. Anharmonicity, the long free paths of sound waves, any electrons' heat and a film's interfaces are left out.", "known_error": "It usually reads low, and it failed its check on films. For about 55 bulk oxide glasses at room temperature, it gave a median 0.8 of the measured value, and 0.65 to 1.1 for eight in ten. About a quarter of those were measured as diffusivities, which we multiplied by our own heat capacities. For 19 oxide and nitride films the median was 0.8 too, but that range was 0.5 to 1.6, and it predicted the changes between one laboratory's films no better than assuming none. In–Zn and In–Ga–Zn oxides read 0.45 to 0.75, and no oxide of Hf or Zr could be checked. Other temperatures are nearly unchecked, and the cold values can be much lower still, as Si₃N₄'s was at 100 K.", "numerical_tests": "In tests on three to fourteen oxide cells each, other k-points, a higher cutoff or HSE06 moved the value at 300 K by under 2%. Twice the atoms moved Al₂O₃'s by 2%, and SiO₂'s by −1 ± 8%. VASP's force constants, with our own sum, agreed within 3% in two cells.", "cautions": ["Some of these results are doubtful; see the notes after them."], "at_300_k_w_per_m_k": 0.883, "its_standard_error_over_the_cells": 0.03, "by_cell_at_300_k_w_per_m_k": {"1": 0.94, "2": 0.778, "3": 0.907, "4": 0.8, "5": 0.98, "6": 0.891}, "thermal_diffusivity_at_300_k_mm2_per_s": 0.489, "by_temperature_w_per_m_k": {"100 K": 0.418, "150 K": 0.595, "200 K": 0.721, "250 K": 0.813, "300 K": 0.883, "400 K": 0.977, "500 K": 1.04, "600 K": 1.07}, "notes_on_the_results": {"cautions": ["In cell 6, some interpolated modes away from Γ are imaginary, and are left out."]}}, "minimum_thermal_conductivity": {"method": "Cahill and Pohl's formula, for comparison, with the speeds of sound from Voigt's averages of VASP's r²SCAN+rVV10 elastic constants. For those a learned potential proposed how the ions follow a strain.", "known_error": "For about 75 oxides and nitrides, the value at 300 K was a median 1.0 times the measured one, and 0.7 to 1.6 for eight in ten. Such cells' Young's moduli average about a fifth under the measured ones, so the speeds are probably a tenth low.", "longitudinal_and_transverse_speeds_km_per_s": [6.17, 3.58], "at_300_k_w_per_m_k": 1.1, "at_high_temperature_w_per_m_k": 1.3}, "thermodynamics": {"method": "Our harmonic sums over the same r²SCAN+rVV10 modes of our DFT code, at constant volume.", "known_error": "They weren't checked against measurements. They leave out anharmonicity, expansion, the glass transition and the configurational entropy.", "heat_capacity_j_per_g_k": {"100 K": 0.264, "150 K": 0.422, "200 K": 0.558, "250 K": 0.672, "300 K": 0.767, "400 K": 0.911, "500 K": 1.01, "600 K": 1.07}, "vibrational_entropy_at_300_k_j_per_k_and_mole_of_atoms": 13.8, "zero_point_energy_mev_per_atom": 103.0}, "vibrations": {"method": "Our sums over the same harmonic r²SCAN+rVV10 modes and Allen–Feldman diffusivities of our DFT code, with the cells pooled. A participation ratio is 1 where all atoms share a mode's energy equally.", "known_error": "They weren't checked against measurements. In four cells of various glasses, VASP's wavenumbers agreed within about 5 cm⁻¹ (root mean square). So small a cell describes the lowest band poorly, and overstates a localised mode's participation ratio.", "columns": ["per cent of the modes", "their mean diffusivity in mm²/s", "per cent of the conductivity at 300 K", "their mean participation ratio at Γ", "per cent of the infrared intensity at Γ, by the Born charges of every cell"], "by_wavenumber_per_cm": {"0 to 100": [5.1, 0.9, 15.5, 0.46, 0.1], "100 to 200": [11.8, 0.692, 26.6, 0.48, 0.7], "200 to 300": [12.4, 0.572, 21.6, 0.47, 2.0], "300 to 400": [12.9, 0.439, 15.4, 0.47, 5.0], "400 to 500": [10.5, 0.337, 8.4, 0.44, 8.2], "500 to 600": [7.4, 0.285, 4.1, 0.35, 5.3], "600 to 700": [7.2, 0.291, 3.4, 0.31, 6.3], "700 to 800": [7.7, 0.255, 2.5, 0.29, 8.9], "800 to 900": [5.7, 0.16, 0.9, 0.19, 9.7], "900 to 1000": [3.9, 0.1, 0.3, 0.1, 9.1], "1000 to 1100": [6.4, 0.166, 0.6, 0.15, 19.6], "1100 to 1200": [5.6, 0.247, 0.6, 0.15, 13.2], "1200 to 1300": [1.9, 0.157, 0.1, 0.07, 4.2], "1300 to 1400": [0.5, 0.064, 0.0, 0.04, 1.9], "1400 to 1500": [0.7, 0.091, 0.0, 0.02, 3.6], "1500 to 1600": [0.4, 0.077, 0.0, 0.02, 1.8], "2000 to 2100": [0.1, 0.025, 0.0, 0.02, 0.4]}}, "dielectric_response": {"method": "Perturbation theory in r²SCAN+rVV10 by our DFT code, on a shifted 2×2×2 mesh, with the ions' part from the harmonic modes at Γ. One soft mode can dominate that part in a cell, so these are medians over every cell.", "known_error": "These weren't themselves checked against measurements. In 356 oxide cells both constants were a median 2% above those of a method in VASP, whose static constant erred by about 25% against measured oxides. That one was 1.6 to 1.8 times too high for five of nine films with much La or Zr, and only 0.4 to 0.6 of the four highest measured constants, those of Nb₂O₅, SrTa₂O₆, LaLuO₃ and a bismuth borate.", "electronic_dielectric_constant": 2.3, "static_dielectric_constant": 4.77, "mean_born_charges_e": {"Al": 2.67, "B": 2.17, "O": -1.63, "Si": 3.17}}, "notes_on_the_results": {"caution": ["In these cells, as last relaxed in r²SCAN+rVV10 by our DFT code, boron has only two neighbours within 2 Å at 1 of 27 sites. The learned potential's fast quench often leaves such atoms, which a real glass needn't have. In r²SCAN+rVV10, cells with them typically have a harmonic mode at 1,800 to 2,100 cm⁻¹, which cells without them lack."]}, "run_times": ["r²SCAN+rVV10 relaxation, perturbation theory with a field and Allen–Feldman sums in our DFT code, 6 runs (97 to 102 atoms): 348 to 442 s each on 16 vCPUs (AMD EPYC)."]}